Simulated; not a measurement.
{"formula": "Ta3VB8", "space_group": "P6/mmm", "property": "relaxed structure and formation energy", "method": {"name": "r²SCAN", "program": "dft", "known_error": "On magnetic metals in our tests, it missed measured formation enthalpies by 0.08 eV per atom and volumes by 2% on average."}, "notes": ["A learned potential took the relaxation's first steps, and DFT finished it. No distortion of lower symmetry was looked for, except any that an order of spins or orbitals brings, so the crystal may be unstable against one.", "The values with spin–orbit coupling rest on a further run, with no atom moved and the spins started along c. All the others leave it out.", "The hull is built from a list of measured and predicted phases of these elements, in the same method. Most of those were relaxed by a learned potential and then loosely by DFT, which in a few left the potential's cell as it was.", "In our tests the cohesive energies of 22 transition metals missed by 0.4 eV per atom on average, and a compound carries its elements' errors in proportion.", "The states at the Fermi level are averaged over about 0.1 eV.", "A label such as Ta1 counts that element's sites, in the structure's order.", "The formation energy is relative to bcc Ta, bcc V and α-rhombohedral B.", "Our list of phases has no other structure of this formula, so none was compared."], "caution": "Some of these results are doubtful; see the notes after them.", "structure": {"cell": {"a": 3.068, "c": 12.931}, "sites": [["Ta", "1a", 0, 0, 0], ["Ta", "2e", 0, 0, 0.2572], ["V", "1b", 0, 0, 0.5], ["B", "4h", "1/3", "2/3", 0.1289], ["B", "4h", "1/3", "2/3", 0.385]], "relaxed_in": "r²SCAN", "before_relaxation": {"source": "a calculated one, made by putting other elements into a structure from the Materials Project or the Crystallography Open Database and relaxing it with the learned potential PET-OMat", "space_group": "P6/mmm", "cell": {"a": 3.081, "c": 12.981}, "sites": [["Ta", "1a", 0, 0, 0], ["Ta", "2e", 0, 0, 0.2581], ["V", "1b", 0, 0, 0.5], ["B", "4h", "1/3", "2/3", 0.1285], ["B", "4h", "1/3", "2/3", 0.3847]]}}, "values": {"formation_energy_eV_per_atom": -0.701, "energy_above_hull_meV_per_atom": 53, "cohesive_energy_eV_per_atom": 7.21, "band_gap_eV": 0.0, "states_at_fermi_level_per_eV_per_atom": 0.34, "unenhanced_sommerfeld_coefficient_mJ_per_K2_per_mol_of_atoms": 0.81, "density_g_per_cm3": 10.72, "volume_Å3_per_atom": 8.78, "magnetic_order": "antiferromagnetic", "kind_of_order_is_decided_in_this_method": false, "net_moment_μB_per_formula_unit": 0.0, "formation_energy_with_spin_orbit_eV_per_atom": -0.697, "band_gap_with_spin_orbit_eV": 0.0, "states_at_fermi_level_with_spin_orbit_per_eV_per_atom": 0.34, "dimensions_of_bonding": 3, "is_polar": false, "nearest_neighbours_Å": {"B–B": 1.77, "V–B": 2.31, "Ta–B": 2.42}, "neighbours": {"Ta1": "12 B at 2.43 Å and 8 Ta (6 at 3.07 and 2 at 3.33 Å)", "Ta2": "12 B (6 at 2.42 and 6 at 2.43 Å), 7 Ta (6 at 3.07 and 1 at 3.33 Å) and 1 V at 3.14 Å", "V": "12 B at 2.31 Å, 6 V at 3.07 Å and 2 Ta at 3.14 Å", "B1": "3 B at 1.77 Å and 6 Ta at 2.43 Å", "B2": "3 B at 1.77 Å, 3 V at 2.31 Å and 3 Ta at 2.42 Å"}, "lowest_mixture_of_other_formulas": [{"formula": "Ta5B12", "space_group": "R-3m", "share_of_atoms": 0.664, "formation_energy_eV_per_atom": -0.711, "structure_is_from": "our own calculations"}, {"formula": "V2B3", "space_group": "Cmcm", "share_of_atoms": 0.208, "formation_energy_eV_per_atom": -0.848, "structure_is_from": "the Materials Project"}, {"formula": "Ta3B4", "space_group": "Immm", "share_of_atoms": 0.128, "formation_energy_eV_per_atom": -0.827, "structure_is_from": "the Materials Project"}], "energy_above_that_mixture_meV_per_atom": 53}, "notes_on_the_results": {"notes": ["The magnetic order is undecided, since the lowest states are too close to rank with confidence. Only some starts reach its moments, and DFT often gives such a metal moments that the real one lacks, so this one's may not be real."]}, "run_times": {"relaxation_and_ground_state": ["The learned potential PET-OMat, first guess at the structure, which DFT may not use (12 atoms): 8 s on 4 vCPUs (AMD EPYC).", "r²SCAN single point, 7 runs (12 atoms): from 7 s (576 k-points, light settings) to 25 s (128 k-points, spin-polarised) on 4 vCPUs, summing to 96 s.", "r²SCAN single point, 4 runs (24 atoms, spin-polarised): from 9 s to 84 s (both of those: 288 k-points, light settings) on 16 vCPUs, summing to 2.5 min.", "r²SCAN relaxation (12 atoms, 432 k-points, 5 steps): 6 s on 16 vCPUs (AMD EPYC).", "r²SCAN single point with band energies (24 atoms, 512 k-points, bands at 208 k-points, spin-polarised): 83 s on 16 vCPUs (Intel Xeon).", "r²SCAN single point with density of states (24 atoms, 120 k-points, 960-point k-mesh for the density of states, spin-polarised): 42 s on 16 vCPUs (Intel Xeon).", "r²SCAN+SOC single point with density of states (24 atoms, 120 k-points, 960-point k-mesh for the density of states): 4.8 min on 16 vCPUs (AMD EPYC).", "Together these used 2.6 vCPU-hours."]}}